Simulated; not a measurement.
{"material": "amorphous Al₅₄K₂₅Si₁₆Sr₅ oxide", "nominal_atomic_percent": {"Al": 23.43, "K": 10.85, "O": 56.62, "Si": 6.94, "Sr": 2.17}, "how_its_cells_were_made": "The learned potential PET-MAD-S 1.6 cooled 6 melts of about 99 atoms (starting temperature 3200 to 3900 K) at 70 to 86 K/ps, with its pressure corrected to DFT's, to 45% of their starting temperature, and then to 300 K in a few ps. VASP, in r²SCAN+rVV10 without spin, then relaxed each glass's atoms and volume at 0 K. Springs kept the hot anions from pairing. So fast a quench leaves more disorder than a real glass has, and the composition may really crystallise or unmix.", "cell": "Number 4 of 6. One cell's values scatter about the glass's.", "atoms_in_the_cell": {"Al": 23, "K": 11, "O": 56, "Si": 7, "Sr": 2}, "structure": {"method": "A learned potential's quench, last relaxed in r²SCAN+rVV10 by our DFT code.", "cubic_cell_side_angstrom": 11.43, "positions_angstrom": {"Al": [[1.43, 0.06, 4.66], [10.19, 4.13, 7.28], [5.06, 6.32, 0.94], [10.52, 10.8, 0.41], [9.49, 7.31, 6.2], [1.16, 3.35, 9.26], [11.04, 7.79, 3.79], [0.08, 9.57, 6.32], [0.39, 1.28, 2.36], [10.1, 0.85, 6.4], [3.28, 1.36, 1.46], [4.62, 11.34, 3.96], [0.32, 2.76, 5.09], [3.24, 10.53, 6.7], [6.03, 4.73, 10.26], [8.55, 3.64, 9.56], [1.87, 10.11, 1.62], [3.33, 3.97, 11.22], [7.24, 5.56, 7.51], [4.05, 8.37, 3.13], [2.13, 8.1, 5.59], [8.54, 6.24, 0.03], [2.82, 2.09, 6.76]], "K": [[10.98, 3.53, 0.65], [1.46, 6.55, 1.13], [9.11, 10.74, 3.41], [0.19, 6.79, 9.08], [8.93, 9.4, 9.12], [7.32, 6.0, 3.63], [3.4, 3.93, 3.56], [3.6, 5.37, 7.61], [5.48, 9.91, 0.66], [6.28, 2.86, 1.83], [6.2, 8.66, 5.44]], "O": [[11.38, 4.3, 8.47], [6.53, 5.4, 0.39], [4.18, 2.93, 6.03], [10.41, 8.5, 7.13], [5.14, 7.18, 2.43], [3.08, 11.16, 0.88], [3.11, 10.95, 4.99], [10.28, 7.19, 11.23], [11.09, 2.15, 3.66], [11.08, 8.23, 2.16], [1.17, 11.18, 2.97], [4.4, 4.36, 9.88], [9.99, 11.36, 10.3], [9.49, 7.87, 4.56], [7.77, 7.53, 10.53], [10.69, 0.26, 7.91], [7.9, 6.93, 6.71], [6.16, 3.56, 4.29], [6.56, 2.15, 6.69], [1.69, 4.21, 10.68], [3.78, 5.11, 1.05], [8.48, 0.42, 5.94], [5.02, 9.83, 3.23], [0.5, 1.73, 9.77], [10.47, 5.66, 6.23], [4.82, 10.97, 9.64], [6.88, 3.29, 9.83], [2.62, 8.65, 2.15], [6.34, 6.08, 9.0], [9.33, 9.57, 0.87], [1.64, 1.65, 5.49], [8.7, 6.98, 1.66], [1.16, 4.22, 5.43], [9.03, 4.69, 10.83], [1.54, 6.64, 6.39], [6.64, 11.14, 7.7], [4.55, 9.58, 7.28], [3.9, 2.28, 0.07], [3.19, 0.58, 7.58], [5.94, 0.09, 5.14], [1.82, 9.45, 6.88], [10.42, 2.63, 6.28], [10.46, 0.76, 1.44], [6.29, 8.83, 8.95], [5.06, 7.43, 10.91], [9.44, 2.24, 9.11], [1.75, 2.18, 1.78], [0.38, 6.23, 3.99], [0.68, 8.78, 4.8], [4.32, 1.26, 2.88], [0.73, 10.15, 0.27], [11.24, 11.14, 5.49], [8.6, 4.51, 7.96], [6.0, 4.69, 6.69], [2.47, 3.01, 8.17], [3.61, 7.91, 4.79]], "Si": [[0.57, 5.7, 5.5], [10.51, 1.07, 9.32], [6.32, 7.51, 9.9], [5.51, 10.17, 8.45], [6.91, 0.6, 6.32], [9.85, 8.04, 1.11], [5.75, 3.34, 5.8]], "Sr": [[4.98, 2.02, 9.06], [2.3, 11.39, 10.07]]}}, "density": {"method": "The volume that VASP's r²SCAN+rVV10 gave after the learned potential's quench.", "known_error": "It was 4% from the measured density (root mean square) in 45 oxide glasses and dense films.", "g_per_cm3": 2.58}, "thermal_conductivity": {"method": "Calculated by the harmonic theory of Allen and Feldman, in r²SCAN+rVV10 without spin, by our plane-wave PAW DFT code. That relaxed the cell's atoms again at its volume, to 0.003 eV/Å, and found its force constants by perturbation theory, at 500 eV and Γ. They were interpolated to 4×4×4 wavevectors, with the long-ranged forces of the Born charges. A mode's diffusivity sums its couplings to the others by the heat flux, and we gave that sum's delta function a Gaussian's standard deviation of 1.3 meV, which is four spacings of the lower half of the modes. The modes have Bose–Einstein statistics, and the structure is frozen at every temperature. Anharmonicity, the long free paths of sound waves, any electrons' heat and a film's interfaces are left out.", "known_error": "It usually reads low, and it failed its check on films. For about 55 bulk oxide glasses at room temperature, it gave a median 0.8 of the measured value, and 0.65 to 1.1 for eight in ten. About a quarter of those were measured as diffusivities, which we multiplied by our own heat capacities. For 19 oxide and nitride films the median was 0.8 too, but that range was 0.5 to 1.6, and it predicted the changes between one laboratory's films no better than assuming none. In–Zn and In–Ga–Zn oxides read 0.45 to 0.75, and no oxide of Hf or Zr could be checked. Other temperatures are nearly unchecked, and the cold values can be much lower still, as Si₃N₄'s was at 100 K.", "at_300_k_w_per_m_k": 0.75, "along_x_y_and_z_at_300_k_w_per_m_k": [0.733, 0.842, 0.675], "by_temperature_w_per_m_k": {"100 K": 0.393, "150 K": 0.536, "200 K": 0.632, "250 K": 0.7, "300 K": 0.75, "400 K": 0.815, "500 K": 0.853, "600 K": 0.877}}, "dielectric_response": {"method": "Perturbation theory in r²SCAN+rVV10 by our DFT code, on a shifted 2×2×2 mesh, with the ions' part from the harmonic modes at Γ. One soft mode can dominate that part in a cell.", "known_error": "These weren't themselves checked against measurements. In 356 oxide cells both constants were a median 2% above those of a method in VASP, whose static constant erred by about 25% against measured oxides. That one was 1.6 to 1.8 times too high for five of nine films with much La or Zr, and only 0.4 to 0.6 of the four highest measured constants, those of Nb₂O₅, SrTa₂O₆, LaLuO₃ and a bismuth borate.", "electronic_dielectric_constant": 2.38, "static_dielectric_constant": 7.21, "mean_born_charges_e": {"Al": 2.47, "K": 1.18, "O": -1.71, "Si": 2.99, "Sr": 2.35}}, "run_times": ["r²SCAN+rVV10 relaxation, perturbation theory with a field and Allen–Feldman sums in our DFT code (99 atoms): 826 s on 16 vCPUs (AMD EPYC)."]}